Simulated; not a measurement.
{"formula": "Sc3NiAl3Sn2", "space_group": "P-62m", "property": "optical response and colour of a metal", "method": {"name": "r²SCAN", "program": "dft", "known_error": "In our tests on 21 metals, its reflectance near 633 nm missed the measured one by 4 percentage points in the median, but by 19 to 28 in copper, TiN and AuAl₂, and in an earlier test by 38 in VN."}, "notes": ["The spectrum is that of independent particles, without local fields or spin–orbit coupling. The free electrons' damping isn't calculated, but taken as 0.1 eV. The transitions between bands are smeared by 0.1 eV, and their lifetimes, which would smooth peaks and dips, are left out.", "A reflectance is a flat surface's at normal incidence, and the colour is that of its mirror reflection in daylight. They and ε are means over polarisations. The film is free-standing and has that mean ε, and the sunlight is AM1.5G. The sphere is far smaller than the wavelength, and a value for a range is a mean over photon energy. The dip is the lowest clear local minimum from 390 to 750 nm, and its place is only rough.", "The lowest plasmon is taken as the first energy at which ε₁ rises through zero with an ε₂ under 2, or under 5 if that zero is sharp. The strongest peak of energy loss can lie far higher. Over 8 eV ε₁ often grazes zero, so the plasmon can be many eV wide, and another zero could have counted. Its energy hasn't been tested against measurement."], "values": {"unscreened_plasma_energy_of_free_electrons_eV": 3.37, "least_unscreened_plasma_energy_over_polarisations_eV": 2.72, "polarisation_of_plasmon_and_onset": "across c", "lowest_plasmon_eV": 14.99, "interband_onset_eV": null, "reflectance_percent": {"450 nm": 48, "550 nm": 46, "633 nm": 49, "650 nm": 51}, "permittivity_at_633_nm": {"ε1": 3.0, "ε2": 18}, "dip_in_reflectance": {"wavelength_nm": 560, "reflectance_percent": 46}, "interband_ε2": {"0.5 eV": 19, "0.75 eV": 12, "1 eV": 16, "1.25 eV": 25, "1.5 eV": 26, "2 eV": 17, "3 eV": 18, "5 eV": 9.5}, "colour_CIELAB": {"L*": 74, "a*": 1, "b*": -1, "C*": 2}, "sunlight_absorbed_by_an_opaque_piece_percent": 48, "daylight_through_a_10_nm_film_percent": 26, "width_of_hyperbolic_range_eV": 0.0, "absorption_of_a_small_sphere_in_water_um2_per_um3": {"400 to 700 nm": 12, "700 to 1350 nm": 4.4}, "mean_interband_ε2_from_800_to_2500_nm": 19}, "structure": {"cell": {"a": 6.991, "c": 4.047}, "sites": [["Sc", "3f", 0.3825, 0, 0], ["Ni", "1a", 0, 0, 0], ["Al", "3g", 0.7783, 0, 0.5], ["Sn", "2d", "1/3", "2/3", 0.5]], "relaxed_in": "r²SCAN", "starting_structure": "a calculated one from the Alexandria database"}, "ground_state": {"method": "r²SCAN", "program": "dft", "energy_above_hull_meV_per_atom": 35, "magnetic_order": "none"}, "notes_on_the_results": {"notes": ["The free electrons' plasma energy is 3.37 eV (3.7 across c and 2.7 along c). The plasmon is given for light polarised across c, where the crystal conducts best. That polarisation's ε₁ first rises through zero at 0.85 eV, but with an ε₂ of 16 that is too damped to count as a plasmon. The lowest zero that is sharp, or has little loss, is the plasmon at 14.99 eV.", "Up to 8 eV, the mean ε₂ of the transitions between bands has a local peak of 28 at 1.4 eV. For light polarised across c, the ε₂ of the transitions between bands is already over 1 at 0.3 eV, the lowest energy that is looked at, so no onset is given. A clear window, in which it stays under 1 just above the plasmon, is looked for only where the plasmon lies under 5 eV.", "At 633 nm, depending on the polarisation, it reflects 51% across c and 44% along c, a contrast of 7 points.", "The absorption of a small sphere of it in water has no strong, clear peak between 0.5 and 5 eV, but rises to 54 μm² per μm³ by 5 eV. The sphere's plasmon needs ε₁ near −3.5 and a small ε₂.", "From 0.56 eV to 0.84 eV, ε₁ is negative for one polarisation and positive for another, and that is the widest of several such stretches. But to count as hyperbolic it has to be larger in size than ε₂ in both, and no such range is 0.05 eV wide. Within that stretch it comes nearest at 0.71 eV, where ε is −12 + 18i across c and 8.6 + 12i along c."]}, "run_times": {"this_property": ["r²SCAN single point with independent-particle optics (9 atoms, 539 k-points, 116 bands, k·p interpolation between the k-points): 89 s on 4 vCPUs (AMD EPYC)."]}}